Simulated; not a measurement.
{"formula": "MgAgSb", "space_group": "F-43m", "property": "spin–orbit splittings at the band edges", "method": {"name": "r²SCAN with spin–orbit coupling", "program": "dft", "known_error": "In our tests on 11 semiconductors with no atom heavier than tellurium, r²SCAN's split-off energies were typically 5% under the measured ones (in Carrier and Wei, arXiv:cond-mat/0403409), while its gaps are usually too narrow, and its spin splittings have had only one test against measurement (Sakano et al., arXiv:1205.3005)."}, "notes": ["The bands, and so the gap, were made self-consistent with spin–orbit coupling, with no atom moved.", "The remaining notes are on the crystal's structure and ground state.", "A crystal with this formula and space group has been made, but this one began from another, predicted structure, and needn't have the same arrangement of atoms.", "With spin–orbit coupling a gap in r²SCAN is usually too narrow, so it needn't be nearer the real one than the gap without."], "caution": "The crystal's structure or ground state is in some doubt; see the notes after the results.", "values": {"r²SCAN_gap_without_the_coupling_eV": 0.66, "r²SCAN_gap_with_the_coupling_eV": 0.5, "valence_top_at": "Γ", "conduction_bottom_at": "L", "valence_split_off_energy_eV": 0.49, "valence_spin_splitting_meV": 0, "conduction_spin_splitting_meV": 0, "conduction_spin_splitting_coefficient_α_eV_Å": "under 0.05"}, "measured": ["Measured on MgAgSb (I-4c2): band gap 0.16 eV (estimate from experiment)."], "structure": {"cell": {"a": 6.659}, "sites": [["Mg", "4a", 0, 0, 0], ["Ag", "4b", 0.5, 0.5, 0.5], ["Sb", "4c", 0.25, 0.25, 0.25]], "relaxed_in": "r²SCAN", "starting_structure": "a calculated one from the Open Quantum Materials Database"}, "ground_state": {"method": "r²SCAN", "program": "dft", "energy_above_hull_meV_per_atom": 35, "magnetic_order": "none"}, "notes_on_the_results": {"notes": ["Without the coupling, the valence edge at Γ is a threefold level. With it, the edge there is fourfold, counting spins, and a twofold level lies 494 meV lower, which is the split-off energy.", "Without the coupling, the conduction edge isn't a threefold level that lies clear of the other bands, so it gets no split-off energy.", "Spins at the valence edge: the band's two branches lie within 1 meV of each other. At Γ the level is fourfold, or nearly, so no one linear coefficient describes it. In the directions that were tried, a step of 0.004 Å⁻¹ parts the two levels nearest the gap as an α of up to 0.11 eV Å would, which doesn't count.", "Spins at the conduction edge: the band's two branches lie within 1 meV of each other. Near L they have no splitting that is linear in k, or one with a coefficient under 0.05 eV Å.", "The remaining notes are on the crystal's structure and ground state.", "Another structure of this formula, one from the Materials Project in space group F-43m too but with its atoms arranged differently, lies 15 meV per atom below the crystal.", "Another structure of this formula, a measured one (COD 1543081) in space group I-4c2, lies 12 meV per atom below the crystal.", "Without spin–orbit coupling, a narrow gap in r²SCAN of a compound of Sb, Te, Hg or Tl can be too wide as well as too narrow."]}, "run_times": {"this_property": ["r²SCAN+SOC single point with band energies (3 atoms, 6×6×6 k-mesh, with a search for the band edges over many further k-points): 13 s on 4 vCPUs (Intel Xeon)."]}}